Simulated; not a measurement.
{"formula": "NaLiIn2Te4", "space_group": "I-4", "property": "electric field gradients and quadrupole couplings", "method": {"name": "r²SCAN+rVV10", "program": "dft", "known_error": "In our tests on 74 crystals, 83 quadrupole couplings of various elements lay typically 10% from the measured ones, and within 25% four times in five, though small ones can be far off."}, "notes": ["The gradients are for atoms at rest. Vzz is the tensor's principal value of largest size. A coupling is the size of eQVzz/h, for the isotope's tabulated quadrupole moment Q (Stone, IAEA, INDC(NDS)-0833, 2021). A site's number counts its element's sites in the structure's order.", "Spin–orbit coupling is left out, which can move the gradients at and beside In and Te. In our tests it moved some heavy elements' by next to nothing, and Bi's in Bi₂Se₃ by over half.", "The remaining notes are on the crystal's structure and ground state.", "The gap in r²SCAN+rVV10 is typically 20 to 30% too narrow, by our tests.", "With spin–orbit coupling a gap in r²SCAN+rVV10 is usually too narrow, so it needn't be nearer the real one than the gap without."], "values": {"sites": {"Na": {"Vzz_1e21_V_per_m2": 0.37, "asymmetry": 0.0, "isotope": "23Na", "quadrupole_coupling_size_MHz": 0.94, "highest_NQR_line_MHz": 0.47}, "Li": {"Vzz_1e21_V_per_m2": 0.069, "asymmetry": 0.0, "isotope": "7Li", "quadrupole_coupling_size_MHz": 0.067, "highest_NQR_line_MHz": 0.034}, "In1": {"Vzz_1e21_V_per_m2": -0.97, "asymmetry": 0.0, "Vzz_axis": "along c", "isotope": "115In", "quadrupole_coupling_size_MHz": 18.1, "highest_NQR_line_MHz": 3.01}, "In2": {"Vzz_1e21_V_per_m2": 3.58, "asymmetry": 0.0, "Vzz_axis": "along c", "isotope": "115In", "quadrupole_coupling_size_MHz": 66.8, "highest_NQR_line_MHz": 11.1}, "Te": {"Vzz_1e21_V_per_m2": -37.9, "asymmetry": 0.69}}}, "structure": {"cell": {"a": 6.772, "c": 12.32}, "sites": [["Na", "2a", 0, 0, 0], ["Li", "2c", 0, 0.5, 0.25], ["In", "2b", 0, 0, 0.5], ["In", "2d", 0, 0.5, 0.75], ["Te", "8g", 0.2365, 0.2368, 0.3678]], "relaxed_in": "r²SCAN+rVV10", "starting_structure": "a calculated one from the Open Quantum Materials Database"}, "ground_state": {"method": "r²SCAN+rVV10", "program": "dft", "energy_above_hull_meV_per_atom": 25, "magnetic_order": "none"}, "notes_on_the_results": {"notes": ["By Löwdin's projections, In1's p orbital along the axis of Vzz holds 0.59 electrons, and the two across it 0.58 each on average; In2's p orbital along the axis of Vzz holds 0.55 electrons, and the two across it 0.58 each on average. These counts move charge from anions to cations, so they compare only between sites with like neighbours, and to about 0.03 electron. In our tests an imbalance of under 0.2 electron followed the gradient poorly."]}, "run_times": {"this_property": ["r²SCAN+rVV10 single point with electric field gradients (8 atoms, 128 k-points): 32 s on 4 vCPUs (Intel Xeon).", "r²SCAN+rVV10 single point (8 atoms, 128 k-points): 65 s on 4 vCPUs (Intel Xeon).", "Together these used 6.5 vCPU-minutes."]}}